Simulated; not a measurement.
{"formula": "K2ScCrSe4", "space_group": "P2/m", "property": "effective masses", "method": {"name": "r²SCAN+rVV10 without spin–orbit coupling or phonons, as the bare bands' conductivity masses, averaged over each edge's carriers at 300 K", "program": "The DFT code and BoltzTraP2 26.3.1", "known_error": "We have no test on magnets, whose masses depend strongly on the functional."}, "notes": ["A carrier's mass is the harmonic mean over directions.", "The distance to the next band is the least at one k-point, among the states within 0.1 eV of the edge.", "The moments are held in their order, which a real crystal may have lost at 300 K. Another order, even of nearly the same energy, can halve or double a heavy mass.", "The remaining notes are on the crystal's structure and ground state.", "Without a U, the gap in r²SCAN+rVV10 of a compound with moments on an open d shell can be several times too narrow.", "r²SCAN+rVV10 can choose the wrong magnetic order, or give one to a crystal that really has none."], "structure": {"cell": {"a": 6.728, "b": 3.896, "c": 7.798, "beta": 106.9}, "sites": [["K", "1a", 0, 0, 0], ["K", "1e", 0.5, 0.5, 0], ["Sc", "1f", 0, 0.5, 0.5], ["Cr", "1g", 0.5, 0, 0.5], ["Se", "2m", 0.2424, 0, 0.6943], ["Se", "2n", 0.2828, 0.5, 0.3132]], "relaxed_in": "r²SCAN+rVV10", "starting_structure": "a calculated one from the Alexandria database"}, "values": {"electron_mass_mₑ": 1.1, "electron_masses_by_direction_mₑ": {"along b": 0.63, "at 20° from the normal to the bc plane": 1.1, "at 13° from [10−1]": 3.2}, "electron_density_of_states_mass_mₑ": 1.7, "effective_density_of_conduction_states_at_300_K_per_cm3": 5.6e+19, "distance_to_the_next_conduction_band_of_its_spin_eV": 0.26, "hole_mass_mₑ": 0.71, "hole_masses_by_direction_mₑ": {"along a": 0.44, "along b": 0.59, "normal to the ab plane": 3.9}, "hole_density_of_states_mass_mₑ": 1.1, "effective_density_of_valence_states_at_300_K_per_cm3": 3e+19, "distance_to_the_next_valence_band_of_its_spin_eV": 0.0}, "ground_state": {"method": "r²SCAN+rVV10", "program": "dft", "energy_above_hull_meV_per_atom": 24, "magnetic_order": "antiferromagnetic"}, "notes_on_the_results": {"notes": ["The magnetic cell is twice as large as the crystal's primitive cell. That folds the bands, so the next band can be the same one, brought from another wavevector."]}, "run_times": {"this_property": ["r²SCAN+rVV10 single point with band energies, 7 runs (16 atoms, 100 k-points, spin-polarised): from 32 s (bands at 1 k-point) to 1.8 min (bands at 320 k-points) on 16 vCPUs (Intel Xeon), summing to 8.6 min.", "BoltzTraP2, band interpolation and Boltzmann transport (16 atoms, 10 bands, 794 irreducible k-points): 23 s on 4 vCPUs (Intel Xeon).", "Together these used 2.3 vCPU-hours."]}}